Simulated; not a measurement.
{"formula": "NiPdGaF6", "space_group": "C2/c", "property": "altermagnetism and spin splitting", "method": {"name": "r²SCAN+U (U = 2.4 eV on Ni)", "program": "dft", "known_error": "Its classing of a given order agreed with a second analysis for all 137 antiferromagnets in our tests, so it is as sure as the calculated order and structure."}, "notes": ["These values belong to the calculated collinear order, which may well not be the real one, and another order would have others.", "The remaining notes are on the crystal's structure and ground state.", "r²SCAN+U can choose the wrong magnetic order, or give one to a crystal that really has none."], "caution": "The crystal's structure or ground state is in some doubt; see the notes after the results.", "structure": {"cell": {"a": 5.18, "b": 9.058, "c": 10.263, "beta": 94.54}, "sites": [["Ni", "4e", 0, 0.3722, 0.25], ["Pd", "4a", 0, 0, 0], ["Ga", "4e", 0, 0.7057, 0.25], ["F", "8f", 0.1499, 0.4538, 0.8523], ["F", "8f", 0.1867, 0.1472, 0.8552], ["F", "8f", 0.2151, 0.2221, 0.3497]], "relaxed_in": "r²SCAN+U (U = 2.4 eV on Ni)", "starting_structure": "a calculated one from the Alexandria database"}, "values": {"is_altermagnet": false, "largest_spin_moment_within_a_sphere_μB": 1.74, "best_other_order_less_best_altermagnet_meV_per_magnetic_atom": -70}, "ground_state": {"method": "r²SCAN+U", "program": "dft", "energy_above_hull_meV_per_atom": 139, "magnetic_order": "antiferromagnetic", "kind_of_order_is_decided_in_this_method": false}, "notes_on_the_results": {"notes": ["In the calculated order, spins are opposed in all of the Ni–Pd pairs at 3.69 Å and in all at 3.96 Å. The real crystal's pattern can be another.", "It isn't an altermagnet, since a translation takes one spin's atoms to the other's, which makes the two spins' bands the same at every k-point. Of the orders that were searched, the best altermagnet lies 70 meV per Ni or Pd atom higher. That compares the best order of each sort on the structure and k-points of the search's rougher runs, and so leaves out what each gains by relaxing.", "The remaining notes are on the crystal's structure and ground state.", "The crystal's relaxation began in space group P-31c with 18 atoms in the primitive cell, and didn't keep that symmetry.", "The magnetic order is undecided, since the lowest states are too close to rank with confidence.", "The gap depends on the order: in r²SCAN+U and on the same k-points, another state, with a net moment of 1.0 μB per formula unit, has a gap that is 0.08 eV narrower.", "The crystal has moments on Pd, which has no U, and in our tests on such compounds the gap in r²SCAN+U was typically a third of HSE06's."]}}